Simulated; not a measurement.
{"formula": "CaMn3P2", "space_group": "C2/m", "property": "plasma frequency and Fermi velocity", "method": {"name": "r²SCAN", "program": "The DFT code and BoltzTraP2 26.3.1", "known_error": "In our tests on 28 metals, its plasma frequencies missed the measured ones by 13% in the median and were mostly too high, most of all in the magnets Fe and FeSn, at 1.7 and 2.6 times the measured."}, "notes": ["BoltzTraP2 interpolated the bands from 954 irreducible k-points. The sums over the Fermi surface are at 300 K, without spin–orbit coupling. The plasma frequency is Drude's, unscreened. All electrons are taken to have one mean free path λ, which isn't calculated. Correlations that make electrons heavier are left out.", "These are the figures of the magnetic order that is given, and can change much with that order.", "The remaining notes are on the crystal's structure and ground state.", "r²SCAN can give a metal moments that are too large, or that the real one lacks, and can choose the wrong order.", "r²SCAN's large moments on Mn made several metals' volumes over 5% too large in our tests."], "caution": "Some of these results are doubtful; see the notes after them.", "structure": {"cell": {"a": 15.396, "b": 3.767, "c": 8.556, "beta": 121.61}, "sites": [["Ca", "4i", 0.1317, 0, 0.0979], ["Mn", "4i", 0.0351, 0, 0.3872], ["Mn", "4i", 0.3212, 0, 0.5489], ["Mn", "4i", 0.3982, 0, 0.3336], ["P", "4i", 0.2067, 0, 0.6631], ["P", "4i", 0.4961, 0, 0.8]], "relaxed_in": "r²SCAN", "starting_structure": "a calculated one from the Alexandria database"}, "values": {"plasma_frequency_eV": 1.63, "rms_fermi_velocity_1e5_m_per_s": 2.61, "resistivity_times_mean_free_path_1e-16_ohm_m2": 50.6, "lowest_plasma_frequency_eV": 0.34, "highest_plasma_frequency_eV": 2.75, "resistivity_times_mean_free_path_along_best_axis_1e-16_ohm_m2": 18.0, "resistivity_times_mean_free_path_along_worst_axis_1e-16_ohm_m2": 836}, "ground_state": {"method": "r²SCAN", "program": "dft", "energy_above_hull_meV_per_atom": 134, "magnetic_order": "antiferromagnetic"}, "notes_on_the_results": {"notes": ["The plasma frequency is 2.75 eV along b, 0.57 at 12° from a and 0.34 at 12° from the normal to the ab plane, with a root mean square of 1.63. On their own k-mesh, these sums have 0.26 states per eV and atom at the Fermi level.", "The resistivity times λ is 18.0 × 10⁻¹⁶ Ω m² along b, 366 at 4° from [10−1] and 836 at 24° from the normal to the ab plane, with a harmonic mean of 50.6.", "Its free electrons move almost only along one direction. Such a metal often opens a gap by a Peierls distortion, which needs a larger cell or less symmetry than the relaxation allows.", "The remaining notes are on the crystal's structure and ground state.", "The crystal's relaxation moved far from the starting structure."]}, "run_times": {"this_property": ["r²SCAN single point with band energies, 9 runs (24 atoms, 240 k-points, spin-polarised): from 55 s (bands at 55 k-points) to 3.1 min (bands at 318 k-points) on 16 vCPUs (AMD EPYC), summing to 23 min.", "BoltzTraP2, band interpolation and Boltzmann transport, 4 runs (24 atoms, 16 bands): from 3 s (55 irreducible k-points) to 6 s (954 irreducible k-points) on 4 vCPUs (Intel Xeon), summing to 15 s.", "Together these used 6.1 vCPU-hours."]}}